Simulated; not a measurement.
{"formula": "KNaCu2Se2", "space_group": "P-3m1", "property": "relaxed structure and formation energy", "method": {"name": "r²SCAN", "program": "dft", "known_error": "On compounds other than oxides and halides in our tests, it missed measured formation enthalpies by 0.06 eV per atom and volumes by 1.6% on average. Its competing phases and elements may have used any of our builds. Put on one zero, their energies agreed within 0.13 meV per atom in nine of ten, but about one magnetic run in fifty ended in another state."}, "notes": ["A learned potential took the relaxation's first steps, and DFT finished it. No distortion of lower symmetry was looked for, except any that an order of spins or orbitals brings, so the crystal may be unstable against one.", "The hull is built from a list of measured and predicted phases of these elements, in the same method. Most of those were relaxed by a learned potential and then loosely by DFT, which in a few left the potential's cell as it was.", "In our tests the cohesive energies of 22 transition metals missed by 0.4 eV per atom on average, and a compound carries its elements' errors in proportion.", "The formation energy is relative to bcc K, bcc Na, fcc Cu and trigonal Se.", "Our list of phases has no other structure of this formula, so none was compared.", "r²SCAN puts Cu's and Ag's filled d levels too high, so such a compound's gap is typically 0.6 to 1.1 eV too narrow, and can close."], "caution": "Some of these results are doubtful; see the notes after them.", "values": {"formation_energy_eV_per_atom": -0.773, "energy_above_hull_meV_per_atom": 31, "cohesive_energy_eV_per_atom": 3.24, "band_gap_eV": 0.55, "gap_is_direct": true, "least_direct_gap_eV": 0.55, "density_g_per_cm3": 4.38, "volume_Å3_per_atom": 21.92, "magnetic_order": "none", "dimensions_of_bonding": 3, "is_polar": false, "nearest_neighbours_Å": {"Cu–Se": 2.38, "Na–Cu": 3.11, "K–Se": 3.39}, "neighbours": {"K": "6 Se at 3.39 Å", "Na": "6 Cu at 3.11 Å and 6 Se at 3.14 Å [NaSe₆ octahedron, angles 82 to 98°]", "Cu": "3 Se at 2.38 Å and 3 Na at 3.11 Å [CuSe₃ trigonal plane]", "Se": "3 Cu at 2.38 Å, 3 Na at 3.14 Å and 3 K at 3.39 Å"}, "shortest_distances_of_other_pairs_Å": {"K–Cu": 3.42}, "lowest_mixture_of_other_formulas": [{"formula": "K3Cu4Se4", "space_group": "Pbam", "share_of_atoms": 0.611, "formation_energy_eV_per_atom": -0.764, "structure_is_by_analogy": true}, {"formula": "Na2Se", "space_group": "Fm-3m", "share_of_atoms": 0.2, "formation_energy_eV_per_atom": -1.266, "structure_is_from": "the Materials Project"}, {"formula": "Na3Cu4Se4", "space_group": "Pbam", "share_of_atoms": 0.122, "formation_energy_eV_per_atom": -0.692, "structure_is_by_analogy": true}, {"formula": "Cu", "share_of_atoms": 0.067}], "energy_above_that_mixture_meV_per_atom": 31}, "structure": {"cell": {"a": 4.129, "c": 8.906}, "sites": [["K", "1a", 0, 0, 0], ["Na", "1b", 0, 0, 0.5], ["Cu", "2d", "1/3", "2/3", 0.2759], ["Se", "2d", "1/3", "2/3", 0.7287]], "relaxed_in": "r²SCAN", "before_relaxation": {"source": "a calculated one from the Alexandria database", "space_group": "P-3m1", "cell": {"a": 4.167, "c": 9.086}, "sites": [["K", "1a", 0, 0, 0], ["Na", "1b", 0, 0, 0.5], ["Cu", "2d", "1/3", "2/3", 0.2756], ["Se", "2d", "1/3", "2/3", 0.7298]]}}, "notes_on_the_results": {"notes": ["With a gap as narrow as this crystal's, r²SCAN can put the wrong valley lowest, as it does in Ge.", "Through its 6 Se, Na shares edges with 6 Na and 6 Cu, and corners with 6 Cu. Through its 3 Se, Cu shares edges with 3 Na, and corners with 3 Na and 6 Cu (Cu–Se–Cu 120°). That count leaves out K.", "No moments survive from a start with parallel spins.", "The band gap is direct, at Γ."]}, "run_times": {"relaxation_and_ground_state": ["The learned potential PET-MAD, first guess at the structure, which DFT may not use (6 atoms): 14 s on 4 vCPUs (AMD EPYC).", "r²SCAN single point, 3 runs (6 atoms): from 13 s (72 k-points, spin-polarised) to 23 s (576 k-points) on 4 vCPUs (Intel Xeon), summing to 50 s.", "r²SCAN relaxation (6 atoms, 196 k-points, 4 steps): 19 s on 4 vCPUs (Intel Xeon).", "r²SCAN single point with band energies, 2 runs (6 atoms, 243 k-points): 12 s (bands at 7 k-points) and 21 s (bands at 110 k-points) on 4 vCPUs (Intel Xeon).", "Together these used 7.7 vCPU-minutes."]}}